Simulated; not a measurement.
{"formula": "ZnSe", "space_group": "F-43m", "property": "the electronic and static permittivities, Born charges and optical vibrations at Γ", "method": {"name": "the dielectric response, starting from the crystal as relaxed in RPBE", "program": "our DFT code", "run_in": "RPBE", "as_run": ["Our DFT code calculated the response to a field and the vibrations at Γ by perturbation theory in RPBE, for the relaxed crystal. The k-mesh may be coarse for the vibrations. It wasn't refined further, since a small error in their forces would change the static permittivity by under 4%."], "by_quantity": ["birefringence: RPBE, of the electrons alone, at long wavelengths; in size", "refractive index: RPBE, of the electrons alone, at long wavelengths"], "in_general": "Perturbation theory gives the electronic permittivity and, except in most magnets, the Born charges. Where it can't take the ground state's functional, another stands in. Harmonic vibrations give the ions' part. Against measurements, r²SCAN's electronic permittivity was typically 5% off (HSE06's 2%), at worst 31% high or 66% low, and the top frequency 3%. Across 120 crystals, r²SCAN's static permittivity was typically 4% off below 20, and 21% above. Our DFT code gives the electrons' response and force constants. A repeat uses VASP. Our own scripts take slopes where runs give only forces or Berry phases, impose symmetry and sum rules, find the modes, and apply Gonze and Lee's formulas.", "caveats": ["In our tests r²SCAN's ε∞ was 7% above measurement in GaAs, but 29% in Cu₂O, whose band edge has d states."]}, "notes": ["Our DFT code calculated the response to a field and the vibrations at Γ by perturbation theory in RPBE, for the relaxed crystal. The k-mesh may be coarse for the vibrations. It wasn't refined further, since a small error in their forces would change the static permittivity by under 4%."], "caution": "Some of these results are doubtful; see the notes after them.", "values": {"electronic_permittivity": 7.2, "static_permittivity": 11.1, "refractive_index": 2.683, "birefringence": 0, "lowest_optical_vibration_at_Γ_in_cm⁻¹": 184, "highest_vibration_at_Γ_without_the_longitudinal_shift_in_cm⁻¹": 184, "highest_vibration_at_Γ_with_the_longitudinal_shift_in_cm⁻¹": 228}, "structure": {"cell": {"a": 5.808}, "sites": [["Zn", "4a", 0, 0, 0], ["Se", "4c", 0.25, 0.25, 0.25]], "relaxed_in": "RPBE", "starting_structure": "a measured one from the Crystallography Open Database"}, "notes_on_the_results": {"notes": ["Electronic permittivity ε∞, with the ions held: 7.20. Well below the gap and above the vibrations, the mean gives a refractive index of 2.683. In RPBE, whose gaps are usually too narrow, the least direct gap is only 1.17 eV, so the index and the figures that follow from it may be too large. In our tests r²SCAN's ε∞ was 7% above measurement in GaAs, but 29% in Cu₂O, whose band edge has d states.", "Born charges in e, as means over directions: Zn +2.16, Se −2.16.", "Static permittivity, with the ions free and the cell held: 11.1. The ions' part comes from the vibration at 184 cm⁻¹, whose kinetic energy is 55% Zn and 45% Se.", "Optical vibrations at Γ, without the longitudinal shift, in cm⁻¹: 184* (×3). Those marked * are infrared-active. With the field that a long polar wave brings, the highest frequency in any direction is 228 cm⁻¹."], "on_the_method": {"caveats": ["In RPBE, whose gaps are usually too narrow, the least direct gap is only 1.17 eV, so the index and the figures that follow from it may be too large."]}}, "run_times": {"this_calculation": ["Our DFT code, RPBE DFPT Γ-point phonons, permittivity and Born charges with their ground state (2 atoms, 432 k-points, 2,304-point k-mesh for the field's response in a reduced basis): 3.3 min on 4 vCPUs (Intel Xeon)."]}}